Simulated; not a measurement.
{"series": "the passivants of one bond (at Si89–Si104, one of the stack's own Si–Si bonds) in a stack of SiO₂ on strained Si₀.₇₅Ge₀.₂₅(001), by the passivant", "what_changes": "the passivant", "about": "These values are gathered from the members' own records, and the series may have further members that aren't given here. A pair of members is compared in the methods that have both. The methods disagree on it if two put it in opposite orders, each by more than any stated margin, and it's otherwise too close to tell if one is within that margin. Signs are counted likewise. A percentage is null where the mean size is within the margin. Agreement between methods doesn't show that they're right.", "quantities": [{"quantity": "the binding energy against the free atoms or radicals, in eV, with the Fermi level at mid-gap in Si₀.₇₅Ge₀.₂₅", "methods_and_checks": ["Plane-wave PAW DFT, with waves that fade out about a cutoff of 510 eV and end at 561, the one k-point (¼, ¼, ¼) and 0.01 eV of Gaussian smearing. The meta-GGA r²SCAN and the screened hybrid HSE06 each relaxed all the atoms, at a fixed lattice. The learned potential PET-MAD proposed the forms. Each defect is in its lowest held charge, and a group such as OH is whole unless a note says otherwise. A layer's band edges are calculated apart, in the same functional on a k-mesh, and lined up by the potential at its inner atoms. They are the bulk material's, and lack a thin layer's confinement, though a monolayer's are those of the lone sheet. A crystal's have r²SCAN's shift from spin–orbit coupling, which nothing else has, and a glass's lie in the tails of its bands. Against 10 measured activation energies of H₂'s reaction with dangling bonds and of the H's loss, with zero-point terms, HSE06 was 0.35 eV off on average (16% of their size). That missed our marks, but beat predicting no change between like cases. The others' mean misses were: HISS 0.36 eV (17%), r²SCAN 0.39 eV (18%). At the Si and Ge of a channel, its barriers counted from H₂ in the gas were on average 0.33 eV too low (21%), and its energies to free an H atom 0.48 eV too high (18%). Some of the measured barriers count from H₂ dissolved in the oxide, which could move that first error by 0.1 eV (6%) either way. Those are all in Si, SiGe, SiC or SiO₂, and no other material's, passivant's or step's energy was checked. r²SCAN's anharmonic X–H stretches were on average 2.6% from 12 measured ones, some of them on free surfaces. That failed our check, as it did no better between like cases than predicting no change. Against 10 measured levels of dangling bonds at Si and SiC under SiO₂, HSE06 was 0.58 eV off on average (28% of the gap). That failed our check, as it did no better between like cases than predicting no change. On Si its +1/0 levels were on average 0.31 eV too low (28%), and its 0/−1 levels 0.13 eV too high (12%). On SiC those of a C adatom over a second-layer C, which may not be the measured centre, were 2.01 eV too high (62%). Against 46 measured levels of main-group defects in bulk crystals, placed in the middle of such stacks' channels, HSE06 gave a value for 43, and was 0.13 eV off on average (7% of the gap). That missed our marks, but beat predicting no change between like cases. Against 24 measured levels of transition metals placed likewise, HSE06 was 0.18 eV off on average (13% of the gap). That passed our check. Against 9 measured levels in insulators, which are less surely assigned, HSE06 gave a value for 7, and was 0.54 eV off on average (8% of the insulator's calculated gap), mostly too low. That missed our marks, but beat predicting no change between like cases. Against 36 measured valence offsets at insulators, HSE06 was 0.73 eV off on average (36% of their size), mostly too low. That missed our marks, but beat predicting no change between like cases. HSE06's isotropic hyperfine couplings were a median of 22% from 9 measured ones. That missed our marks, but beat predicting no change between like cases. On SiO₂ on strained Si₀.₇₅Ge₀.₂₅(001): The disorder of so small a cell leaves a built-in field of about 0.5 V/nm in the film, in HSE06, which shifts its levels with depth. The alloy's order has two planes of pure Si and two of half Ge in turn, which a trend with depth will follow. The three planes beside interface 2 have no Ge."], "members": [{"member": "2 Cl", "note": "In HSE06's charge +2 the passivant has left the defect's own atoms, and bonds to Si100 and Si105. In HSE06's charge +1 the passivant has left the defect's own atoms, and bonds to Si100 and Si105. In HSE06's charge 0 the passivant has left the defect's own atoms, and bonds to Si100 and Si105. In HSE06's charge 0 the named bond is still whole, and another has broken. With the passivant: In charge +2 the atoms ended in different forms in HSE06 and r²SCAN, so part of their difference is one of structure.", "HSE06": 4.01, "HISS": 3.99, "r²SCAN": 4.53}, {"member": "2 F", "HSE06": 9.21, "HISS": 9.47, "r²SCAN": 9.74}, {"member": "2 H", "note": "In HSE06's charge +2 and +1 the named bond is still whole, and another has broken. With the passivant: In HSE06 these atoms have left their sites in the clean stack, by up to 1.6 Å: in charge 0, Si104. The energies and levels of such a charge include that rearrangement.", "HSE06": 4.29, "HISS": 4.45, "r²SCAN": 4.48}, {"member": "Cl", "note": "In HSE06's charge +1 the passivant has left the defect's own atoms, and bonds to Si125. In HSE06's charge 0 the passivant has left the defect's own atoms, and bonds to Si125. In HSE06's charge −1 the passivant has left the defect's own atoms, and bonds to Si125. In HSE06's charge +1 and 0 the named bond is still whole, and another has broken.", "HSE06": 1.49, "HISS": 1.55, "r²SCAN": 1.87}, {"member": "F", "note": "At mid-gap HSE06 has the charge 0 when bare, and +1 with the passivant.", "HSE06": 3.73, "HISS": 3.9, "r²SCAN": 3.88}, {"member": "H", "note": "At mid-gap HSE06 has the charge 0 when bare, and +1 with the passivant.", "HSE06": 1.1, "HISS": 1.12, "r²SCAN": 1.18}, {"member": "H and Cl", "HSE06": 3.67, "HISS": 3.74, "r²SCAN": 3.99}, {"member": "H and F", "note": "In HSE06's charge +2 the passivant has left the defect's own atoms, and bonds to O107 and Si125. In HSE06's charge +2 the named bond is still whole, and another has broken.", "HSE06": 6.72, "HISS": 6.94, "r²SCAN": 7.09}, {"member": "H and NH₂", "HSE06": 4.06, "HISS": 4.08, "r²SCAN": 4.23}, {"member": "H and OH", "HSE06": 5.3, "HISS": 5.46, "r²SCAN": 5.6}, {"member": "N", "note": "At mid-gap HSE06 has the charge 0 when bare, and +1 with the passivant. In HSE06's charge +1 the named bond is still whole, and another has broken. With the passivant: In HSE06's charge 0 and −1 the defect's rebonding has left Ge95 short of a bond, about 5 Å away and 2.3 Å into the Si₀.₇₅Ge₀.₂₅ from interface 1, strained Si₀.₇₅Ge₀.₂₅(001) under SiO₂. In charge 0 an unpaired electron is centred there. A carrier on such an atom counts as staying at the defect, but the place given and the model of the images don't follow it there. ", "HSE06": 6.38, "HISS": 6.5, "r²SCAN": 6.32}, {"member": "NH", "HSE06": 4.65, "HISS": 4.7, "r²SCAN": 4.8}, {"member": "O", "HSE06": 7.01, "HISS": 7.16, "r²SCAN": 7.28}, {"member": "OH", "note": "At mid-gap HSE06 has the charge 0 when bare, and +1 with the passivant.", "HSE06": 3.05, "HISS": 3.16, "r²SCAN": 3.18}, {"member": "S", "HSE06": 3.5, "HISS": 3.47, "r²SCAN": 3.64}], "agreement": {"margin": 0.05, "all methods": {"on_each_member's_sign": {"agree": 15, "disagree": 0}, "on_each_pair's_order": {"agree": 102, "disagree": 2, "too_close_to_tell": 1}}, "HISS against HSE06": {"on_each_member's_sign": {"agree": 15, "disagree": 0}, "on_each_pair's_order": {"agree": 104, "disagree": 0, "too_close_to_tell": 1}, "mean_difference": 0.101, "mean_absolute_difference_as_percent_of_the_mean_size": 2.4, "mean_absolute_difference_in_changes_between_members_as_percent_of_their_mean_size": 4.2}, "r²SCAN against HSE06": {"on_each_member's_sign": {"agree": 15, "disagree": 0}, "on_each_pair's_order": {"agree": 102, "disagree": 1, "too_close_to_tell": 2}, "mean_difference": 0.243, "mean_absolute_difference_as_percent_of_the_mean_size": 5.5, "mean_absolute_difference_in_changes_between_members_as_percent_of_their_mean_size": 7.8}}}, {"quantity": "the energy that passivation takes up, in eV, with atoms exchanged with their elements and the Fermi level at mid-gap in Si₀.₇₅Ge₀.₂₅", "methods_and_checks": ["Plane-wave PAW DFT, with waves that fade out about a cutoff of 510 eV and end at 561, the one k-point (¼, ¼, ¼) and 0.01 eV of Gaussian smearing. The meta-GGA r²SCAN and the screened hybrid HSE06 each relaxed all the atoms, at a fixed lattice. The learned potential PET-MAD proposed the forms. Each defect is in its lowest held charge, and a group such as OH is whole unless a note says otherwise. A layer's band edges are calculated apart, in the same functional on a k-mesh, and lined up by the potential at its inner atoms. They are the bulk material's, and lack a thin layer's confinement, though a monolayer's are those of the lone sheet. A crystal's have r²SCAN's shift from spin–orbit coupling, which nothing else has, and a glass's lie in the tails of its bands. Against 10 measured activation energies of H₂'s reaction with dangling bonds and of the H's loss, with zero-point terms, HSE06 was 0.35 eV off on average (16% of their size). That missed our marks, but beat predicting no change between like cases. The others' mean misses were: HISS 0.36 eV (17%), r²SCAN 0.39 eV (18%). At the Si and Ge of a channel, its barriers counted from H₂ in the gas were on average 0.33 eV too low (21%), and its energies to free an H atom 0.48 eV too high (18%). Some of the measured barriers count from H₂ dissolved in the oxide, which could move that first error by 0.1 eV (6%) either way. Those are all in Si, SiGe, SiC or SiO₂, and no other material's, passivant's or step's energy was checked. r²SCAN's anharmonic X–H stretches were on average 2.6% from 12 measured ones, some of them on free surfaces. That failed our check, as it did no better between like cases than predicting no change. Against 10 measured levels of dangling bonds at Si and SiC under SiO₂, HSE06 was 0.58 eV off on average (28% of the gap). That failed our check, as it did no better between like cases than predicting no change. On Si its +1/0 levels were on average 0.31 eV too low (28%), and its 0/−1 levels 0.13 eV too high (12%). On SiC those of a C adatom over a second-layer C, which may not be the measured centre, were 2.01 eV too high (62%). Against 46 measured levels of main-group defects in bulk crystals, placed in the middle of such stacks' channels, HSE06 gave a value for 43, and was 0.13 eV off on average (7% of the gap). That missed our marks, but beat predicting no change between like cases. Against 24 measured levels of transition metals placed likewise, HSE06 was 0.18 eV off on average (13% of the gap). That passed our check. Against 9 measured levels in insulators, which are less surely assigned, HSE06 gave a value for 7, and was 0.54 eV off on average (8% of the insulator's calculated gap), mostly too low. That missed our marks, but beat predicting no change between like cases. Against 36 measured valence offsets at insulators, HSE06 was 0.73 eV off on average (36% of their size), mostly too low. That missed our marks, but beat predicting no change between like cases. HSE06's isotropic hyperfine couplings were a median of 22% from 9 measured ones. That missed our marks, but beat predicting no change between like cases. On SiO₂ on strained Si₀.₇₅Ge₀.₂₅(001): The disorder of so small a cell leaves a built-in field of about 0.5 V/nm in the film, in HSE06, which shifts its levels with depth. The alloy's order has two planes of pure Si and two of half Ge in turn, which a trend with depth will follow. The three planes beside interface 2 have no Ge."], "members": [{"member": "2 Cl", "note": "In HSE06's charge +2 the passivant has left the defect's own atoms, and bonds to Si100 and Si105. In HSE06's charge +1 the passivant has left the defect's own atoms, and bonds to Si100 and Si105. In HSE06's charge 0 the passivant has left the defect's own atoms, and bonds to Si100 and Si105. In HSE06's charge 0 the named bond is still whole, and another has broken. With the passivant: In charge +2 the atoms ended in different forms in HSE06 and r²SCAN, so part of their difference is one of structure.", "HSE06": -1.4, "HISS": -1.57, "r²SCAN": -1.94}, {"member": "2 F", "HSE06": -7.65, "HISS": -8.18, "r²SCAN": -8.03}, {"member": "2 H", "note": "In HSE06's charge +2 and +1 the named bond is still whole, and another has broken. With the passivant: In HSE06 these atoms have left their sites in the clean stack, by up to 1.6 Å: in charge 0, Si104. The energies and levels of such a charge include that rearrangement.", "HSE06": 0.24, "HISS": 0.08, "r²SCAN": 0.19}, {"member": "Cl", "note": "In HSE06's charge +1 the passivant has left the defect's own atoms, and bonds to Si125. In HSE06's charge 0 the passivant has left the defect's own atoms, and bonds to Si125. In HSE06's charge −1 the passivant has left the defect's own atoms, and bonds to Si125. In HSE06's charge +1 and 0 the named bond is still whole, and another has broken.", "HSE06": -0.18, "HISS": -0.34, "r²SCAN": -0.57}, {"member": "F", "note": "At mid-gap HSE06 has the charge 0 when bare, and +1 with the passivant.", "HSE06": -2.95, "HISS": -3.25, "r²SCAN": -3.03}, {"member": "H", "note": "At mid-gap HSE06 has the charge 0 when bare, and +1 with the passivant.", "HSE06": 1.17, "HISS": 1.14, "r²SCAN": 1.16}, {"member": "H and Cl", "HSE06": -0.1, "HISS": -0.27, "r²SCAN": -0.36}, {"member": "H and F", "note": "In HSE06's charge +2 the passivant has left the defect's own atoms, and bonds to O107 and Si125. In HSE06's charge +2 the named bond is still whole, and another has broken.", "HSE06": -3.68, "HISS": -4.03, "r²SCAN": -3.9}, {"member": "H and NH₂", "HSE06": -0.32, "HISS": -0.47, "r²SCAN": -0.41}, {"member": "H and OH", "HSE06": -2.65, "HISS": -2.97, "r²SCAN": -2.81}, {"member": "N", "note": "At mid-gap HSE06 has the charge 0 when bare, and +1 with the passivant. In HSE06's charge +1 the named bond is still whole, and another has broken. With the passivant: In HSE06's charge 0 and −1 the defect's rebonding has left Ge95 short of a bond, about 5 Å away and 2.3 Å into the Si₀.₇₅Ge₀.₂₅ from interface 1, strained Si₀.₇₅Ge₀.₂₅(001) under SiO₂. In charge 0 an unpaired electron is centred there. A carrier on such an atom counts as staying at the defect, but the place given and the model of the images don't follow it there. ", "HSE06": -1.47, "HISS": -1.82, "r²SCAN": -1.53}, {"member": "NH", "HSE06": -1.18, "HISS": -1.4, "r²SCAN": -1.34}, {"member": "O", "HSE06": -4.29, "HISS": -4.63, "r²SCAN": -4.46}, {"member": "OH", "note": "At mid-gap HSE06 has the charge 0 when bare, and +1 with the passivant.", "HSE06": -2.66, "HISS": -2.93, "r²SCAN": -2.73}, {"member": "S", "HSE06": -0.65, "HISS": -0.78, "r²SCAN": -0.69}], "agreement": {"margin": 0.05, "all methods": {"on_each_member's_sign": {"agree": 15, "disagree": 0}, "on_each_pair's_order": {"agree": 101, "disagree": 2, "too_close_to_tell": 2}}, "HISS against HSE06": {"on_each_member's_sign": {"agree": 15, "disagree": 0}, "on_each_pair's_order": {"agree": 104, "disagree": 0, "too_close_to_tell": 1}, "mean_difference": -0.243, "mean_absolute_difference_as_percent_of_the_mean_size": 11.9, "mean_absolute_difference_in_changes_between_members_as_percent_of_their_mean_size": 5.7}, "r²SCAN against HSE06": {"on_each_member's_sign": {"agree": 15, "disagree": 0}, "on_each_pair's_order": {"agree": 101, "disagree": 2, "too_close_to_tell": 2}, "mean_difference": -0.179, "mean_absolute_difference_as_percent_of_the_mean_size": 8.8, "mean_absolute_difference_in_changes_between_members_as_percent_of_their_mean_size": 6.9}}}, {"quantity": "the level +2/+1 with the passivant, in eV over the valence edge of Si₀.₇₅Ge₀.₂₅", "methods_and_checks": ["Plane-wave PAW DFT, with waves that fade out about a cutoff of 510 eV and end at 561, the one k-point (¼, ¼, ¼) and 0.01 eV of Gaussian smearing. The meta-GGA r²SCAN and the screened hybrid HSE06 each relaxed all the atoms, at a fixed lattice. The learned potential PET-MAD proposed the forms. Each defect is in its lowest held charge, and a group such as OH is whole unless a note says otherwise. A layer's band edges are calculated apart, in the same functional on a k-mesh, and lined up by the potential at its inner atoms. They are the bulk material's, and lack a thin layer's confinement, though a monolayer's are those of the lone sheet. A crystal's have r²SCAN's shift from spin–orbit coupling, which nothing else has, and a glass's lie in the tails of its bands. Against 10 measured activation energies of H₂'s reaction with dangling bonds and of the H's loss, with zero-point terms, HSE06 was 0.35 eV off on average (16% of their size). That missed our marks, but beat predicting no change between like cases. The others' mean misses were: HISS 0.36 eV (17%), r²SCAN 0.39 eV (18%). At the Si and Ge of a channel, its barriers counted from H₂ in the gas were on average 0.33 eV too low (21%), and its energies to free an H atom 0.48 eV too high (18%). Some of the measured barriers count from H₂ dissolved in the oxide, which could move that first error by 0.1 eV (6%) either way. Those are all in Si, SiGe, SiC or SiO₂, and no other material's, passivant's or step's energy was checked. r²SCAN's anharmonic X–H stretches were on average 2.6% from 12 measured ones, some of them on free surfaces. That failed our check, as it did no better between like cases than predicting no change. Against 10 measured levels of dangling bonds at Si and SiC under SiO₂, HSE06 was 0.58 eV off on average (28% of the gap). That failed our check, as it did no better between like cases than predicting no change. On Si its +1/0 levels were on average 0.31 eV too low (28%), and its 0/−1 levels 0.13 eV too high (12%). On SiC those of a C adatom over a second-layer C, which may not be the measured centre, were 2.01 eV too high (62%). Against 46 measured levels of main-group defects in bulk crystals, placed in the middle of such stacks' channels, HSE06 gave a value for 43, and was 0.13 eV off on average (7% of the gap). That missed our marks, but beat predicting no change between like cases. Against 24 measured levels of transition metals placed likewise, HSE06 was 0.18 eV off on average (13% of the gap). That passed our check. Against 9 measured levels in insulators, which are less surely assigned, HSE06 gave a value for 7, and was 0.54 eV off on average (8% of the insulator's calculated gap), mostly too low. That missed our marks, but beat predicting no change between like cases. Against 36 measured valence offsets at insulators, HSE06 was 0.73 eV off on average (36% of their size), mostly too low. That missed our marks, but beat predicting no change between like cases. HSE06's isotropic hyperfine couplings were a median of 22% from 9 measured ones. That missed our marks, but beat predicting no change between like cases. On SiO₂ on strained Si₀.₇₅Ge₀.₂₅(001): The disorder of so small a cell leaves a built-in field of about 0.5 V/nm in the film, in HSE06, which shifts its levels with depth. The alloy's order has two planes of pure Si and two of half Ge in turn, which a trend with depth will follow. The three planes beside interface 2 have no Ge."], "members": [{"member": "2 Cl", "note": "In HSE06 these two charges are never the lowest together. In HSE06's charge +2 the passivant has left the defect's own atoms, and bonds to Si100 and Si105. In HSE06's charge +1 the passivant has left the defect's own atoms, and bonds to Si100 and Si105. In HSE06's charge 0 the passivant has left the defect's own atoms, and bonds to Si100 and Si105. In HSE06's charge 0 the named bond is still whole, and another has broken. With the passivant: In charge +2 the atoms ended in different forms in HSE06 and r²SCAN, so part of their difference is one of structure.", "HSE06": -0.47, "HISS": -0.52, "r²SCAN": -1.46}, {"member": "2 H", "note": "In HSE06's charge +2 and +1 the named bond is still whole, and another has broken. With the passivant: In HSE06 these atoms have left their sites in the clean stack, by up to 1.6 Å: in charge 0, Si104. The energies and levels of such a charge include that rearrangement.", "r²SCAN": -1.02}, {"member": "H and F", "note": "In HSE06's charge +2 the passivant has left the defect's own atoms, and bonds to O107 and Si125. In HSE06's charge +2 the named bond is still whole, and another has broken.", "HISS": -0.8}, {"member": "H and NH₂", "note": "In HSE06 these two charges are never the lowest together.", "HSE06": 0.19, "HISS": 0.3, "TASK": -0.17, "r²SCAN": -0.13}, {"member": "H and OH", "note": "In HSE06 these two charges are never the lowest together.", "HSE06": -0.02, "HISS": 0.06, "TASK": -0.67, "r²SCAN": -0.35}]}, {"quantity": "the level +2/0 with the passivant, in eV over the valence edge of Si₀.₇₅Ge₀.₂₅", "methods_and_checks": ["Plane-wave PAW DFT, with waves that fade out about a cutoff of 510 eV and end at 561, the one k-point (¼, ¼, ¼) and 0.01 eV of Gaussian smearing. The meta-GGA r²SCAN and the screened hybrid HSE06 each relaxed all the atoms, at a fixed lattice. The learned potential PET-MAD proposed the forms. Each defect is in its lowest held charge, and a group such as OH is whole unless a note says otherwise. A layer's band edges are calculated apart, in the same functional on a k-mesh, and lined up by the potential at its inner atoms. They are the bulk material's, and lack a thin layer's confinement, though a monolayer's are those of the lone sheet. A crystal's have r²SCAN's shift from spin–orbit coupling, which nothing else has, and a glass's lie in the tails of its bands. Against 10 measured activation energies of H₂'s reaction with dangling bonds and of the H's loss, with zero-point terms, HSE06 was 0.35 eV off on average (16% of their size). That missed our marks, but beat predicting no change between like cases. The others' mean misses were: HISS 0.36 eV (17%), r²SCAN 0.39 eV (18%). At the Si and Ge of a channel, its barriers counted from H₂ in the gas were on average 0.33 eV too low (21%), and its energies to free an H atom 0.48 eV too high (18%). Some of the measured barriers count from H₂ dissolved in the oxide, which could move that first error by 0.1 eV (6%) either way. Those are all in Si, SiGe, SiC or SiO₂, and no other material's, passivant's or step's energy was checked. r²SCAN's anharmonic X–H stretches were on average 2.6% from 12 measured ones, some of them on free surfaces. That failed our check, as it did no better between like cases than predicting no change. Against 10 measured levels of dangling bonds at Si and SiC under SiO₂, HSE06 was 0.58 eV off on average (28% of the gap). That failed our check, as it did no better between like cases than predicting no change. On Si its +1/0 levels were on average 0.31 eV too low (28%), and its 0/−1 levels 0.13 eV too high (12%). On SiC those of a C adatom over a second-layer C, which may not be the measured centre, were 2.01 eV too high (62%). Against 46 measured levels of main-group defects in bulk crystals, placed in the middle of such stacks' channels, HSE06 gave a value for 43, and was 0.13 eV off on average (7% of the gap). That missed our marks, but beat predicting no change between like cases. Against 24 measured levels of transition metals placed likewise, HSE06 was 0.18 eV off on average (13% of the gap). That passed our check. Against 9 measured levels in insulators, which are less surely assigned, HSE06 gave a value for 7, and was 0.54 eV off on average (8% of the insulator's calculated gap), mostly too low. That missed our marks, but beat predicting no change between like cases. Against 36 measured valence offsets at insulators, HSE06 was 0.73 eV off on average (36% of their size), mostly too low. That missed our marks, but beat predicting no change between like cases. HSE06's isotropic hyperfine couplings were a median of 22% from 9 measured ones. That missed our marks, but beat predicting no change between like cases. On SiO₂ on strained Si₀.₇₅Ge₀.₂₅(001): The disorder of so small a cell leaves a built-in field of about 0.5 V/nm in the film, in HSE06, which shifts its levels with depth. The alloy's order has two planes of pure Si and two of half Ge in turn, which a trend with depth will follow. The three planes beside interface 2 have no Ge."], "members": [{"member": "2 Cl", "note": "In HSE06's charge +2 the passivant has left the defect's own atoms, and bonds to Si100 and Si105. In HSE06's charge +1 the passivant has left the defect's own atoms, and bonds to Si100 and Si105. In HSE06's charge 0 the passivant has left the defect's own atoms, and bonds to Si100 and Si105. In HSE06's charge 0 the named bond is still whole, and another has broken. With the passivant: In charge +2 the atoms ended in different forms in HSE06 and r²SCAN, so part of their difference is one of structure.", "HSE06": -0.84, "r²SCAN": -1.44}, {"member": "H and NH₂", "HSE06": -0.07, "HISS": 0.08, "TASK": -0.41, "r²SCAN": -0.3}, {"member": "H and OH", "HSE06": -0.32, "HISS": -0.2, "TASK": -0.57, "r²SCAN": -0.55}]}, {"quantity": "the level +1/0 with the passivant, in eV over the valence edge of Si₀.₇₅Ge₀.₂₅", "methods_and_checks": ["Plane-wave PAW DFT, with waves that fade out about a cutoff of 510 eV and end at 561, the one k-point (¼, ¼, ¼) and 0.01 eV of Gaussian smearing. The meta-GGA r²SCAN and the screened hybrid HSE06 each relaxed all the atoms, at a fixed lattice. The learned potential PET-MAD proposed the forms. Each defect is in its lowest held charge, and a group such as OH is whole unless a note says otherwise. A layer's band edges are calculated apart, in the same functional on a k-mesh, and lined up by the potential at its inner atoms. They are the bulk material's, and lack a thin layer's confinement, though a monolayer's are those of the lone sheet. A crystal's have r²SCAN's shift from spin–orbit coupling, which nothing else has, and a glass's lie in the tails of its bands. Against 10 measured activation energies of H₂'s reaction with dangling bonds and of the H's loss, with zero-point terms, HSE06 was 0.35 eV off on average (16% of their size). That missed our marks, but beat predicting no change between like cases. The others' mean misses were: HISS 0.36 eV (17%), r²SCAN 0.39 eV (18%). At the Si and Ge of a channel, its barriers counted from H₂ in the gas were on average 0.33 eV too low (21%), and its energies to free an H atom 0.48 eV too high (18%). Some of the measured barriers count from H₂ dissolved in the oxide, which could move that first error by 0.1 eV (6%) either way. Those are all in Si, SiGe, SiC or SiO₂, and no other material's, passivant's or step's energy was checked. r²SCAN's anharmonic X–H stretches were on average 2.6% from 12 measured ones, some of them on free surfaces. That failed our check, as it did no better between like cases than predicting no change. Against 10 measured levels of dangling bonds at Si and SiC under SiO₂, HSE06 was 0.58 eV off on average (28% of the gap). That failed our check, as it did no better between like cases than predicting no change. On Si its +1/0 levels were on average 0.31 eV too low (28%), and its 0/−1 levels 0.13 eV too high (12%). On SiC those of a C adatom over a second-layer C, which may not be the measured centre, were 2.01 eV too high (62%). Against 46 measured levels of main-group defects in bulk crystals, placed in the middle of such stacks' channels, HSE06 gave a value for 43, and was 0.13 eV off on average (7% of the gap). That missed our marks, but beat predicting no change between like cases. Against 24 measured levels of transition metals placed likewise, HSE06 was 0.18 eV off on average (13% of the gap). That passed our check. Against 9 measured levels in insulators, which are less surely assigned, HSE06 gave a value for 7, and was 0.54 eV off on average (8% of the insulator's calculated gap), mostly too low. That missed our marks, but beat predicting no change between like cases. Against 36 measured valence offsets at insulators, HSE06 was 0.73 eV off on average (36% of their size), mostly too low. That missed our marks, but beat predicting no change between like cases. HSE06's isotropic hyperfine couplings were a median of 22% from 9 measured ones. That missed our marks, but beat predicting no change between like cases. On SiO₂ on strained Si₀.₇₅Ge₀.₂₅(001): The disorder of so small a cell leaves a built-in field of about 0.5 V/nm in the film, in HSE06, which shifts its levels with depth. The alloy's order has two planes of pure Si and two of half Ge in turn, which a trend with depth will follow. The three planes beside interface 2 have no Ge."], "members": [{"member": "2 Cl", "note": "In HSE06 these two charges are never the lowest together. In HSE06's charge +2 the passivant has left the defect's own atoms, and bonds to Si100 and Si105. In HSE06's charge +1 the passivant has left the defect's own atoms, and bonds to Si100 and Si105. In HSE06's charge 0 the passivant has left the defect's own atoms, and bonds to Si100 and Si105. In HSE06's charge 0 the named bond is still whole, and another has broken. With the passivant: In charge +2 the atoms ended in different forms in HSE06 and r²SCAN, so part of their difference is one of structure.", "HSE06": -1.22, "HISS": -1.13, "TASK": -1.84, "r²SCAN": -1.43}, {"member": "2 H", "note": "In HSE06's charge +2 and +1 the named bond is still whole, and another has broken. With the passivant: In HSE06 these atoms have left their sites in the clean stack, by up to 1.6 Å: in charge 0, Si104. The energies and levels of such a charge include that rearrangement.", "HSE06": -0.67, "HISS": -0.54, "TASK": -0.89, "r²SCAN": -0.86}, {"member": "Cl", "note": "In HSE06's charge +1 the passivant has left the defect's own atoms, and bonds to Si125. In HSE06's charge 0 the passivant has left the defect's own atoms, and bonds to Si125. In HSE06's charge −1 the passivant has left the defect's own atoms, and bonds to Si125. In HSE06's charge +1 and 0 the named bond is still whole, and another has broken.", "HSE06": 0.08, "HISS": 0.17, "TASK": -0.3, "r²SCAN": -0.19}, {"member": "F", "note": "In HSE06 these two charges are never the lowest together.", "HSE06": 0.85, "HISS": 1.17, "TASK": 0.48, "r²SCAN": 0.5}, {"member": "H", "note": "In HSE06 these two charges are never the lowest together.", "HSE06": 0.63, "TASK": 0.62, "r²SCAN": 0.4}, {"member": "H and F", "note": "In HSE06's charge +2 the passivant has left the defect's own atoms, and bonds to O107 and Si125. In HSE06's charge +2 the named bond is still whole, and another has broken.", "HSE06": -0.53, "HISS": -0.39, "TASK": -0.91}, {"member": "H and NH₂", "note": "In HSE06 these two charges are never the lowest together.", "HSE06": -0.32, "HISS": -0.14, "TASK": -0.66, "r²SCAN": -0.47}, {"member": "H and OH", "note": "In HSE06 these two charges are never the lowest together.", "HSE06": -0.61, "HISS": -0.46, "TASK": -0.48}, {"member": "N", "note": "In HSE06 these two charges are never the lowest together. In HSE06's charge +1 the named bond is still whole, and another has broken. With the passivant: In HSE06's charge 0 and −1 the defect's rebonding has left Ge95 short of a bond, about 5 Å away and 2.3 Å into the Si₀.₇₅Ge₀.₂₅ from interface 1, strained Si₀.₇₅Ge₀.₂₅(001) under SiO₂. In charge 0 an unpaired electron is centred there. A carrier on such an atom counts as staying at the defect, but the place given and the model of the images don't follow it there. ", "HSE06": 0.98, "HISS": 1.26, "TASK": 0.57, "r²SCAN": 0.63}, {"member": "OH", "note": "In HSE06 these two charges are never the lowest together.", "HSE06": 1.3, "HISS": 1.53, "TASK": 1.14, "r²SCAN": 0.99}]}, {"quantity": "the level 0/−1 with the passivant, in eV over the valence edge of Si₀.₇₅Ge₀.₂₅", "methods_and_checks": ["Plane-wave PAW DFT, with waves that fade out about a cutoff of 510 eV and end at 561, the one k-point (¼, ¼, ¼) and 0.01 eV of Gaussian smearing. The meta-GGA r²SCAN and the screened hybrid HSE06 each relaxed all the atoms, at a fixed lattice. The learned potential PET-MAD proposed the forms. Each defect is in its lowest held charge, and a group such as OH is whole unless a note says otherwise. A layer's band edges are calculated apart, in the same functional on a k-mesh, and lined up by the potential at its inner atoms. They are the bulk material's, and lack a thin layer's confinement, though a monolayer's are those of the lone sheet. A crystal's have r²SCAN's shift from spin–orbit coupling, which nothing else has, and a glass's lie in the tails of its bands. Against 10 measured activation energies of H₂'s reaction with dangling bonds and of the H's loss, with zero-point terms, HSE06 was 0.35 eV off on average (16% of their size). That missed our marks, but beat predicting no change between like cases. The others' mean misses were: HISS 0.36 eV (17%), r²SCAN 0.39 eV (18%). At the Si and Ge of a channel, its barriers counted from H₂ in the gas were on average 0.33 eV too low (21%), and its energies to free an H atom 0.48 eV too high (18%). Some of the measured barriers count from H₂ dissolved in the oxide, which could move that first error by 0.1 eV (6%) either way. Those are all in Si, SiGe, SiC or SiO₂, and no other material's, passivant's or step's energy was checked. r²SCAN's anharmonic X–H stretches were on average 2.6% from 12 measured ones, some of them on free surfaces. That failed our check, as it did no better between like cases than predicting no change. Against 10 measured levels of dangling bonds at Si and SiC under SiO₂, HSE06 was 0.58 eV off on average (28% of the gap). That failed our check, as it did no better between like cases than predicting no change. On Si its +1/0 levels were on average 0.31 eV too low (28%), and its 0/−1 levels 0.13 eV too high (12%). On SiC those of a C adatom over a second-layer C, which may not be the measured centre, were 2.01 eV too high (62%). Against 46 measured levels of main-group defects in bulk crystals, placed in the middle of such stacks' channels, HSE06 gave a value for 43, and was 0.13 eV off on average (7% of the gap). That missed our marks, but beat predicting no change between like cases. Against 24 measured levels of transition metals placed likewise, HSE06 was 0.18 eV off on average (13% of the gap). That passed our check. Against 9 measured levels in insulators, which are less surely assigned, HSE06 gave a value for 7, and was 0.54 eV off on average (8% of the insulator's calculated gap), mostly too low. That missed our marks, but beat predicting no change between like cases. Against 36 measured valence offsets at insulators, HSE06 was 0.73 eV off on average (36% of their size), mostly too low. That missed our marks, but beat predicting no change between like cases. HSE06's isotropic hyperfine couplings were a median of 22% from 9 measured ones. That missed our marks, but beat predicting no change between like cases. On SiO₂ on strained Si₀.₇₅Ge₀.₂₅(001): The disorder of so small a cell leaves a built-in field of about 0.5 V/nm in the film, in HSE06, which shifts its levels with depth. The alloy's order has two planes of pure Si and two of half Ge in turn, which a trend with depth will follow. The three planes beside interface 2 have no Ge."], "members": [{"member": "Cl", "note": "In HSE06's charge +1 the passivant has left the defect's own atoms, and bonds to Si125. In HSE06's charge 0 the passivant has left the defect's own atoms, and bonds to Si125. In HSE06's charge −1 the passivant has left the defect's own atoms, and bonds to Si125. In HSE06's charge +1 and 0 the named bond is still whole, and another has broken.", "HSE06": 0.46, "HISS": 0.78, "TASK": 0.39, "r²SCAN": 0.2}, {"member": "F", "note": "In HSE06 these two charges are never the lowest together.", "HSE06": 0.33, "HISS": 0.54, "TASK": 0.06, "r²SCAN": 0.12}, {"member": "H", "note": "In HSE06 these two charges are never the lowest together.", "HSE06": 0.54, "HISS": 0.83, "TASK": 0.25, "r²SCAN": 0.3}, {"member": "N", "note": "In HSE06 these two charges are never the lowest together. In HSE06's charge +1 the named bond is still whole, and another has broken. With the passivant: In HSE06's charge 0 and −1 the defect's rebonding has left Ge95 short of a bond, about 5 Å away and 2.3 Å into the Si₀.₇₅Ge₀.₂₅ from interface 1, strained Si₀.₇₅Ge₀.₂₅(001) under SiO₂. In charge 0 an unpaired electron is centred there. A carrier on such an atom counts as staying at the defect, but the place given and the model of the images don't follow it there. ", "HSE06": 0.46, "HISS": 0.69, "TASK": 0.3, "r²SCAN": 0.26}, {"member": "OH", "note": "In HSE06 these two charges are never the lowest together.", "HSE06": 0.53, "HISS": 0.81, "TASK": 0.24, "r²SCAN": 0.31}], "agreement": {"margin": 0.05, "HISS against HSE06": {"on_each_member's_sign": {"agree": 5, "disagree": 0}, "on_each_pair's_order": {"agree": 6, "disagree": 0, "too_close_to_tell": 4}, "mean_difference": 0.266, "mean_absolute_difference_as_percent_of_the_mean_size": 57.3, "mean_absolute_difference_in_changes_between_members_as_percent_of_their_mean_size": 57.1}, "TASK against HSE06": {"on_each_member's_sign": {"agree": 5, "disagree": 0}, "on_each_pair's_order": {"agree": 4, "disagree": 3, "too_close_to_tell": 3}, "mean_difference": -0.216, "mean_absolute_difference_as_percent_of_the_mean_size": 46.6, "mean_absolute_difference_in_changes_between_members_as_percent_of_their_mean_size": 116.3}, "r²SCAN against HSE06": {"on_each_member's_sign": {"agree": 5, "disagree": 0}, "on_each_pair's_order": {"agree": 6, "disagree": 0, "too_close_to_tell": 4}, "mean_difference": -0.226, "mean_absolute_difference_as_percent_of_the_mean_size": 48.7, "mean_absolute_difference_in_changes_between_members_as_percent_of_their_mean_size": 30.6}}}, {"quantity": "the level +1/−1 with the passivant, in eV over the valence edge of Si₀.₇₅Ge₀.₂₅", "methods_and_checks": ["Plane-wave PAW DFT, with waves that fade out about a cutoff of 510 eV and end at 561, the one k-point (¼, ¼, ¼) and 0.01 eV of Gaussian smearing. The meta-GGA r²SCAN and the screened hybrid HSE06 each relaxed all the atoms, at a fixed lattice. The learned potential PET-MAD proposed the forms. Each defect is in its lowest held charge, and a group such as OH is whole unless a note says otherwise. A layer's band edges are calculated apart, in the same functional on a k-mesh, and lined up by the potential at its inner atoms. They are the bulk material's, and lack a thin layer's confinement, though a monolayer's are those of the lone sheet. A crystal's have r²SCAN's shift from spin–orbit coupling, which nothing else has, and a glass's lie in the tails of its bands. Against 10 measured activation energies of H₂'s reaction with dangling bonds and of the H's loss, with zero-point terms, HSE06 was 0.35 eV off on average (16% of their size). That missed our marks, but beat predicting no change between like cases. The others' mean misses were: HISS 0.36 eV (17%), r²SCAN 0.39 eV (18%). At the Si and Ge of a channel, its barriers counted from H₂ in the gas were on average 0.33 eV too low (21%), and its energies to free an H atom 0.48 eV too high (18%). Some of the measured barriers count from H₂ dissolved in the oxide, which could move that first error by 0.1 eV (6%) either way. Those are all in Si, SiGe, SiC or SiO₂, and no other material's, passivant's or step's energy was checked. r²SCAN's anharmonic X–H stretches were on average 2.6% from 12 measured ones, some of them on free surfaces. That failed our check, as it did no better between like cases than predicting no change. Against 10 measured levels of dangling bonds at Si and SiC under SiO₂, HSE06 was 0.58 eV off on average (28% of the gap). That failed our check, as it did no better between like cases than predicting no change. On Si its +1/0 levels were on average 0.31 eV too low (28%), and its 0/−1 levels 0.13 eV too high (12%). On SiC those of a C adatom over a second-layer C, which may not be the measured centre, were 2.01 eV too high (62%). Against 46 measured levels of main-group defects in bulk crystals, placed in the middle of such stacks' channels, HSE06 gave a value for 43, and was 0.13 eV off on average (7% of the gap). That missed our marks, but beat predicting no change between like cases. Against 24 measured levels of transition metals placed likewise, HSE06 was 0.18 eV off on average (13% of the gap). That passed our check. Against 9 measured levels in insulators, which are less surely assigned, HSE06 gave a value for 7, and was 0.54 eV off on average (8% of the insulator's calculated gap), mostly too low. That missed our marks, but beat predicting no change between like cases. Against 36 measured valence offsets at insulators, HSE06 was 0.73 eV off on average (36% of their size), mostly too low. That missed our marks, but beat predicting no change between like cases. HSE06's isotropic hyperfine couplings were a median of 22% from 9 measured ones. That missed our marks, but beat predicting no change between like cases. On SiO₂ on strained Si₀.₇₅Ge₀.₂₅(001): The disorder of so small a cell leaves a built-in field of about 0.5 V/nm in the film, in HSE06, which shifts its levels with depth. The alloy's order has two planes of pure Si and two of half Ge in turn, which a trend with depth will follow. The three planes beside interface 2 have no Ge."], "members": [{"member": "F", "HSE06": 0.59, "HISS": 0.86, "TASK": 0.27, "r²SCAN": 0.31}, {"member": "H", "HSE06": 0.59, "TASK": 0.44, "r²SCAN": 0.35}, {"member": "N", "note": "In HSE06's charge +1 the named bond is still whole, and another has broken. With the passivant: In HSE06's charge 0 and −1 the defect's rebonding has left Ge95 short of a bond, about 5 Å away and 2.3 Å into the Si₀.₇₅Ge₀.₂₅ from interface 1, strained Si₀.₇₅Ge₀.₂₅(001) under SiO₂. In charge 0 an unpaired electron is centred there. A carrier on such an atom counts as staying at the defect, but the place given and the model of the images don't follow it there. ", "HSE06": 0.72, "HISS": 0.97, "TASK": 0.44, "r²SCAN": 0.44}, {"member": "OH", "HSE06": 0.92, "HISS": 1.17, "TASK": 0.69, "r²SCAN": 0.65}]}]}